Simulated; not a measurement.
{"formula": "LiGeBO4", "space_group": "I-4", "property": "point defect", "of": {"defect": "F on O's site"}, "method": {"name": "HSE06 supercell at one k-point, with the atoms held where r²SCAN left them after a search in PBEsol, and corrected for its size", "program": "VASP 6.6.1, with our DFT code for the band gap and the permittivities, and pydefect 0.10.1 for the correction"}, "notes": ["Charges from +1 to −1 were calculated, in a supercell of 91 atoms whose images lie 10.1 Å apart. There, at one mean-value k-point, away from Γ, VASP relaxed eleven defect structures with PBEsol, and then, with r²SCAN, the best at each charge that the defect held. A relaxation stops, often at its first step in the second functional, once it is predicted to gain under 4 meV more in the first or 8 meV in the second, and that gain is counted. One that runs out of steps may have up to 50 meV left. The size correction (after Kumagai and Oba) uses a static permittivity of 6.0 to 6.9 by axis.", "Only the nearest neighbours are listed, so longer bonds may be left out.", "The remaining notes are on the crystal's structure and ground state.", "The gap in r²SCAN is typically 20 to 30% too narrow, by our tests."], "caution": "Some of these results are doubtful; see the notes after them.", "structure": {"cell": {"a": 4.496, "c": 6.909}, "sites": [["Li", "2a", 0, 0, 0], ["Ge", "2b", 0, 0, 0.5], ["B", "2c", 0, 0.5, 0.25], ["O", "8g", 0.1706, 0.287, 0.3679]], "relaxed_in": "r²SCAN", "starting_structure": "a measured one from the Crystallography Open Database"}, "values": {"host_band_gap_eV": 6.79, "stable_charges": [1, -1], "further_charges_may_be_stable": true, "transition_levels": [{"charges": "+1/-1", "above_valence_band_eV": 4.8, "below_conduction_band_eV": 1.99}]}, "ground_state": {"method": "r²SCAN", "program": "our DFT code", "energy_above_hull_meV_per_atom": 0, "magnetic_order": "none"}, "notes_on_the_results": {"notes": ["VASP then ran HSE06 on three of the defect's structures and on the perfect cell, with the atoms held. Those are the states that were stable in r²SCAN or might become so, and the hybrid hasn't tested any other charge. The valence-band top is the perfect cell's highest level, moved by r²SCAN's step from its k-point to the true top, and the gap of 6.8 eV is HSE06's by our DFT code.", "As the Fermi level rises through the gap, the defect's charge goes from +1 to −1. (+1/−1) lies 4.80 eV above the valence-band top and 1.99 eV below the conduction-band bottom. It takes more than one electron at once, but there the charge 0 lies 0.04 eV higher, so near that a negative U isn't shown.", "Counting from the valence-band top, the study from r²SCAN's energies, in the same gap, has (+1/−1) at 4.76 eV.", "At a charge of +1, it has 1 Ge at 1.81 Å, 1 Li at 2.05 Å and 1 B at 2.08 Å, where O had 1 B at 1.47 Å, 1 Ge at 1.76 Å and 1 Li at 1.99 Å. At a charge of −1, it has 1 B at 1.51 Å and 1 Li at 1.94 Å, where O had 1 B at 1.47 Å, 1 Ge at 1.76 Å and 1 Li at 1.99 Å (of which 1 Ge is now 2.62 Å away), and lies 0.9 Å off the site.", "HSE06 often makes so wide a gap too narrow, by a few tenths of an eV or, in the widest, by over 2 eV, so levels may lie further from one edge or both than is given, and one just inside the true gap may be missed."], "on_the_method": {"known_error": "Twenty donors' levels were 0.13 eV from measured ones on average, but the eight deeper than 0.1 eV were 0.3 off and the worst 1.2."}}, "run_times": {"this_property": ["Our DFT code, r²SCAN single point (7 atoms, 5×5×5 k-mesh): 3 s on 4 vCPUs (AMD EPYC 9R45).", "Our DFT code, HSE06 single point with band energies (7 atoms, 75 k-points, bands at 3 k-points): 15 s on 16 vCPUs (AMD EPYC).", "Our DFT code, r²SCAN single point with band energies (7 atoms, 245 k-points, bands at 4 k-points): 6 s on 4 vCPUs (AMD EPYC).", "Our DFT code, r²SCAN DFPT Γ-point phonons, permittivity and Born charges with their ground state (7 atoms, 5×5×5 k-mesh, further k-points of its own for the field's response): 13 s on 4 vCPUs (AMD EPYC 9R45).", "pydefect, finite-size charge corrections, 12 runs: 2 to 3 s each on 4 vCPUs (Intel Xeon), summing to 25 s.", "Its runs, timed or not, include those on the perfect crystal, and the semilocal search for the defect's structures."]}}